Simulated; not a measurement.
{"formula": "BaSO4", "space_group": "Cmcm", "property": "band gap", "method": {"name": "HSE06, without phonons or spin–orbit coupling, but for the values that name the coupling", "program": "dft"}, "notes": ["Coordinates of k are in the reciprocal axes of the conventional cell."], "structure": {"cell": {"a": 7.614, "b": 6.875, "c": 7.793}, "sites": [["Ba", "4c", 0, 0.1728, 0.25], ["S", "4c", 0, 0.6721, 0.25], ["O", "8f", 0, 0.2002, 0.5966], ["O", "8g", 0.1574, 0.5453, 0.25]], "relaxed_in": "r²SCAN", "starting_structure": "a calculated one from the Alexandria database"}, "values": {"band_gap_eV": 7.47, "gap_type": "indirect", "valence_top_at": "zone-boundary point k = (1, 0, 0)", "conduction_bottom_at": "Γ", "least_direct_gap_eV": 7.56, "least_direct_gap_at": "Γ", "band_gap_with_spin_orbit_eV": 7.47}, "ground_state": {"method": "r²SCAN", "program": "dft", "energy_above_hull_meV_per_atom": 46, "band_gap_eV": 6.34, "magnetic_order": "none"}, "notes_on_the_results": {"notes": ["Spin–orbit coupling doesn't change the gap in r²SCAN on this structure, and so is taken not to change HSE06's.", "The remaining notes are on the crystal's structure and ground state.", "The crystal lies 46 meV per atom above another structure of this formula, a measured one (COD 8107510) in space group Pnma."], "on_the_method": {"known_error": "In our tests on 19 crystals other than halides to which it gave over 6 eV, HSE06 missed the measured gap, mostly an edge of absorption, by 0.65 eV on average, and was usually too narrow."}}, "run_times": {"this_property": ["HSE06 single point (12 atoms, 32 k-points): 6 s on 16 vCPUs (AMD EPYC).", "r²SCAN+SOC single point with band energies (12 atoms, 63 k-points, with a search for the band edges over many further k-points): 20 s on 16 vCPUs (Intel Xeon).", "Together these used 6.9 vCPU-minutes.", "Of these, the runs added for a study of the band edges with spin–orbit coupling (methods run: r²SCAN+SOC) used 5.3 vCPU-minutes.", "A calculation may also rest on runs that weren't added for it."]}}